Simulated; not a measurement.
{"step": "SiCl4* → SiCl3* + Cl*", "face": "NiSi(010)", "about": "Part of a network of reactions for the thermal atomic layer deposition of NiSi on itself. The slab was cut from the crystal at rev-vdW-DF2's lattice (a = 5.156, b = 3.364, c = 5.600 Å), and is 6.7 Å thick, with its lowest 40% of atoms held and Ni and Si outermost. In rev-vdW-DF2 its surface energy is 16% above that of the lowest face that was tried, (111), at chemical potentials midway between those of the film's equilibria with its two neighbouring solids. In rev-vdW-DF2's tests of this slab with Cl, CO and an adatom, a finer k-mesh than the energies' moved an energy of adsorption by up to 0.01 eV (0.9%), a wider cell (where the site was the same) by 0.05 eV (3.9%), and more held layers by 0.03 eV (2.3%), where the percentages are of those energies' mean size. Large adsorbates in the wide cell also shift the top atoms sideways, by up to 0.5 Å, which those tests don't cover. ", "method": "Plane-wave PAW DFT in our DFT code. rev-vdW-DF2 made the structures and vibrations, from starts that learned potentials proposed, and r²SCAN+rVV10, optB88-vdW and RPBE are single points on those structures. optB88-vdW is close kin to rev-vdW-DF2, so their agreement shows little, and RPBE has no dispersion, so it binds large fragments too weakly. A star marks what is adsorbed. Each fragment is alone in its cell on a clean face, where a film that grows is crowded and rough. Energies are electronic, with no zero-point energy unless they say so. The slab is Ni40Si40, with its lowest 32 atoms held, in a cell of 1.16 nm² by 25 Å, with a dipole correction. Its k-mesh is 2×2 shifted for structures and 3×3 shifted for energies, which are extrapolated from a Gaussian smearing of 0.2 eV. Each energy had a search for lower electronic states. rev-vdW-DF2's also tested for a magnet, and the other methods have spin only where it found one. Wavenumbers are with the slab held still, so by the reduced mass the stretch of a bond to one of its atoms is too low, by up to about half where that atom is much the lighter. Reactants and products are each at their lowest found, and apart, from runs that aren't among those timed here. For a metal complex that any cycle doses, a whole silane, H2, O2, O3 and N2O, that is only among the forms in which it lands from the gas. Free molecules and solids were relaxed in rev-vdW-DF2 too, in cells and meshes of their own, and each method has one cutoff for them and the slab. Atoms count as bonded within 1.22 times the sum of their covalent radii plus 0.1 Å, and hollows of different stacking aren't told apart.", "search": "The learned potential PET-MAD began 18 scans and 40 guesses with the bonds half made, and refined the lowest, which it also tried at 24 other places. Another learned potential climbed from 32 copies of the lowest tops. DFT tried 4 of the lowest paths, and a lower one may exist. Moves between sites and conformers are taken to be faster than the step. One calculator jumped between all these structures, which is the likely cause of any warning on its trajectory's energy.", "known_errors": ["Against 15 barriers of small molecules on Ru, Rh, Ir and NiAl, derived from measurements (three are those of functionals that match molecular beams, one of them RPBE), the mean absolute error was 0.41 eV (46% of the mean size) in rev-vdW-DF2, 0.50 (55%) in r²SCAN+rVV10, 0.35 (39%) in optB88-vdW and 0.16 (18%) in RPBE. On average rev-vdW-DF2 put the 7 from the gas 0.56 eV (77%) too low, the 5 splittings on the surface 0.29 eV (31%) too low and the 3 recombinations 0.28 eV (22%) too high. In rev-vdW-DF2, 29 differences between them of over 0.2 eV (0.87 on average) were 58% off, and 86% had the right sign. So rev-vdW-DF2 missed our pass mark (0.2 eV and 25%, with differences under 50% off and 85% right in sign). RPBE met it. Trends between faces are barely tested. No measured case had a halogen, a precursor or a large ligand, or was on Mo or a silicide.", "A random 162 steps were searched again on PET-MAD alone, about three times as hard and from another seed. In rev-vdW-DF2 its top was over 0.1 eV lower (about 14% of a typical barrier) in 24, and that much higher in 11. Only 10 of the lower ones were converged saddles that lead to the products, and those were at most 0.5 eV lower.", "As a test of the program alone, VASP made r²SCAN+rVV10 single points on the same structures for 1099 steps of smaller fragments without spin. Its barriers differed from our DFT code's by a mean 0.004 eV (0.6% of their mean size), and by at most 0.03."], "outcome": "The top is a saddle that was converged on DFT's forces, with a negative curvature along its mode. DFT relaxations from its two sides gave the structures before and after it. Those could stop at 0.05 eV/Å, so either may be a shelf and no true minimum.", "top_above_the_reactants_eV": {"rev-vdW-DF2": 0.47, "r²SCAN+rVV10": 0.51, "optB88-vdW": 0.51, "RPBE": 0.82, "range": "0.35 eV, 61% of their mean size (0.04 eV without RPBE)"}, "top_above_the_free_molecule_eV": {"rev-vdW-DF2": 0.08, "r²SCAN+rVV10": 0.05, "optB88-vdW": 0.0, "RPBE": 1.1, "range": "1.10 eV, 358% of their mean size (0.08 eV without RPBE)", "signs": "too near zero to tell"}, "reaction_energy_eV": {"rev-vdW-DF2": -1.26, "r²SCAN+rVV10": -1.45, "optB88-vdW": -1.21, "RPBE": -0.81, "range": "0.64 eV, 54% of their mean size (0.24 eV without RPBE)", "signs": "agree"}, "rates": {"about": "By transition-state theory, at kT/h over the highest in free energy of the top and the two sides, with no tunnelling, diffusion or count of equivalent paths. Where two fragments meet, a constant is per site, and is to be multiplied by both coverages. The adsorbate's atoms vibrate harmonically on a rigid slab, with imaginary modes and those under 50 cm⁻¹ raised to that, which understates the entropy of what is loosely bound.", "°C": [200, 300, 400], "forward": {"rev-vdW-DF2_zero_point_change_to_the_top_eV": -0.02, "rev-vdW-DF2_prefactor_over_the_top_at_300_°C_per_s": "1.4e+12", "log10_rate_constant_per_s": {"rev-vdW-DF2": [7.4, 8.2, 8.8], "r²SCAN+rVV10": [6.9, 7.9, 8.5], "optB88-vdW": [7.0, 7.9, 8.6], "RPBE": [3.6, 5.1, 6.2], "range": [3.8, 3.1, 2.6], "range_without_RPBE": [0.5, 0.3, 0.3]}}, "backward": {"rev-vdW-DF2_zero_point_change_to_the_top_eV": 0.0, "rev-vdW-DF2_prefactor_over_the_top_at_300_°C_per_s": "2.2e+12", "log10_rate_constant_per_s": {"rev-vdW-DF2": [-6.0, -2.8, -0.6], "r²SCAN+rVV10": [-8.6, -4.9, -2.3], "optB88-vdW": [-5.9, -2.7, -0.5], "RPBE": [-5.0, -2.0, 0.2], "range": [3.6, 2.9, 2.5], "range_without_RPBE": [2.7, 2.2, 1.8]}}, "from_the_gas": {"about": "Of an ideal gas that is trapped at every collision, and then either leaves or takes this step, on 15 sites a nm².", "collisions_per_site_and_s_at_10_Pa": [6200.0, 5600.0, 5200.0], "log10_chance_per_collision": {"rev-vdW-DF2": [-4.7, -4.4, -4.1], "r²SCAN+rVV10": [-4.5, -4.2, -3.9], "optB88-vdW": [-3.9, -3.7, -3.6], "RPBE": [-15.7, -13.4, -11.8], "range": [11.8, 9.7, 8.2], "range_without_RPBE": [0.8, 0.7, 0.5]}}}, "in_rev-vdW-DF2": {"apart": {"SiCl4*": "no bond to the slab", "Cl*": "Cl to 1 Si", "SiCl3*": "Si to 1 Si; Cl to 1 Ni"}, "along_the_path": {"before": {"eV_against_the_top_on_the_structures_mesh": -0.44, "parting_Si2–Cl4_Å": 2.05, "bonded": "no bond to the slab"}, "top": {"eV_against_the_top_on_the_structures_mesh": 0.0, "parting_Si2–Cl4_Å": 2.15, "bonded": "Cl to 1 Ni"}, "after": {"eV_against_the_top_on_the_structures_mesh": -1.18, "parting_Si2–Cl4_Å": 3.36, "bonded": "Si to 1 Si; Cl to 1 Ni; Cl to 2 Ni"}}, "at_the_top": {"bonds_to_the_slab_Å": {"Cl4–Ni(s)": [2.46]}, "own_bonds_Å": {"Cl1–Si2": 2.07, "Si2–Cl3": 2.08, "Si2–Cl4": 2.15, "Si2–Cl5": 2.07}, "bader_charge_e": -0.22, "bader_charges_e": {"Cl1": -0.72, "Si2": 2.62, "Cl3": -0.72, "Cl4": -0.69, "Cl5": -0.71}, "work_function_eV": {"clean": 5.01, "with_it": 5.25}, "d_band_centre_of_the_bonded_atoms_when_clean_eV": -1.77, "largest_move_of_a_slab_atom_Å": 0.16, "wavenumbers_cm-1": "112i 22 29 42 65 71 122 135 168 204 218 312 470 498 538", "structure_Å": "Cl1 0.00 0.00 3.03; Si2 -0.98 1.82 3.03; Cl3 -3.03 1.77 2.65; Cl4 0.14 3.54 2.41; Cl5 -0.99 2.28 5.05; Ni(s) 0.82 3.31 0.05"}}, "notes": ["SiCl4* is taken as it lands from the gas, with no full bond from its Si to the slab. A form with one may be much lower, and may be the one in which it lands on another face.", "In RPBE the reactant lies above the free molecule at this structure, so that method's rates here mean little."], "run_times": ["a search for a fragment's poses with the learned potential PET-MAD (85 atoms): 1,111 s on 16 vCPUs (Intel Xeon).", "a search for a step's saddles with the learned potential PET-MAD (85 atoms): 1,705 s on 16 vCPUs (AMD EPYC).", "rev-vdW-DF2 search for a saddle and its ends in our DFT code, with the learned potential PET-MAD choosing the steps, 2 runs (85 atoms): 433 to 980 s each on 16 vCPUs (AMD EPYC, Intel Xeon).", "rev-vdW-DF2 relaxation of a slab in our DFT code (80 atoms): 40 s on 16 vCPUs (Intel Xeon).", "rev-vdW-DF2 single point on a slab in our DFT code, with a search for lower electronic states, 3 runs (80 to 85 atoms): 38 to 545 s each on 16 vCPUs (AMD EPYC, Intel Xeon).", "r²SCAN+rVV10 single point on a slab in our DFT code, with a search for lower electronic states, 2 runs (80 to 85 atoms): 356 to 477 s each on 16 vCPUs (Intel Xeon).", "optB88-vdW single point on a slab in our DFT code, with a search for lower electronic states, 2 runs (80 to 85 atoms): 35 to 61 s each on 16 vCPUs (AMD EPYC).", "RPBE single point on a slab in our DFT code, with a search for lower electronic states, 2 runs (80 to 85 atoms): 28 to 76 s each on 16 vCPUs (AMD EPYC).", "searches for saddles and their ends with a learned potential, and not DFT (85 atoms): 16 s on one shared H100.", "rev-vdW-DF2 force constants of an adsorbate by finite differences in our DFT code (85 atoms): 869 s on 16 vCPUs (Intel Xeon)."]}